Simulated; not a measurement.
{"series": "The Σ15 (5-12)[11-2] symmetric tilt boundary in bcc crystals", "what_changes": "the crystal", "about": "These values are gathered from the members' own records, and the series may have further members that aren't given here. A pair of members is compared in the methods that have both. The methods disagree on it if two put it in opposite orders, each by more than any stated margin, and it's otherwise too close to tell if one is within that margin. Signs are counted likewise. A percentage is null where the mean size is within the margin. Agreement between methods doesn't show that they're right.", "quantities": [{"quantity": "the boundary's energy, in J/m²", "methods_and_checks": [{"for": ["Fe"], "about": "DFT at 0 K in the DFT code, on the lowest form that a search with potentials found, but for any that was set aside. The parted faces keep the boundary's repeat, with no larger reconstruction, and may keep part of the boundary. This sort missed its lab check, of clean boundaries in metals. The median of three of our higher-energy boundaries stood for a polycrystal. The energies were measured hot, and ours are at 0 K. Works of separation are unchecked."}, {"for": ["Mo", "Nb", "W"], "about": "DFT at 0 K in the DFT code, on the lowest form that a search with potentials found, but for any that was set aside. r²SCAN relaxed it, and PBEsol and RPBE are single points, scaled to their own bulk volumes. The parted faces keep the boundary's repeat, with no larger reconstruction, and may keep part of the boundary. This sort missed its lab check, of clean boundaries in metals. The median of three of our higher-energy boundaries stood for a polycrystal. The energies were measured hot, and ours are at 0 K. Works of separation are unchecked."}, {"for": ["V"], "about": "DFT at 0 K in the DFT code, on the lowest form that a search with potentials found, but for any that was set aside. The parted faces keep the boundary's repeat, with no larger reconstruction, and may keep part of the boundary. This sort missed its lab check, of clean boundaries in metals. The median of three of our higher-energy boundaries stood for a polycrystal. The energies were measured hot, and ours are at 0 K. Works of separation are unchecked."}], "members": [{"member": "Fe", "note": "r²SCAN gives bulk iron a moment of 2.65 μB, where our other three methods give 2.0 to 2.2, so it's the outlier in magnetism, though it's the main method here.", "r²SCAN": 1.393, "PBEsol": 2.06, "RPBE": 1.581}, {"member": "Mo", "r²SCAN": 2.164, "PBEsol": 2.108, "RPBE": 1.93}, {"member": "Nb", "r²SCAN": 1.251, "PBEsol": 1.32, "RPBE": 1.192}, {"member": "V"}, {"member": "W", "r²SCAN": 2.817, "PBEsol": 2.693, "RPBE": 2.504}]}, {"quantity": "the work of separation, in J/m²", "methods_and_checks": [{"for": ["Fe"], "about": "DFT at 0 K in the DFT code, on the lowest form that a search with potentials found, but for any that was set aside. The parted faces keep the boundary's repeat, with no larger reconstruction, and may keep part of the boundary. This sort missed its lab check, of clean boundaries in metals. The median of three of our higher-energy boundaries stood for a polycrystal. The energies were measured hot, and ours are at 0 K. Works of separation are unchecked."}, {"for": ["Mo", "Nb", "W"], "about": "DFT at 0 K in the DFT code, on the lowest form that a search with potentials found, but for any that was set aside. r²SCAN relaxed it, and PBEsol and RPBE are single points, scaled to their own bulk volumes. The parted faces keep the boundary's repeat, with no larger reconstruction, and may keep part of the boundary. This sort missed its lab check, of clean boundaries in metals. The median of three of our higher-energy boundaries stood for a polycrystal. The energies were measured hot, and ours are at 0 K. Works of separation are unchecked."}, {"for": ["V"], "about": "DFT at 0 K in the DFT code, on the lowest form that a search with potentials found, but for any that was set aside. The parted faces keep the boundary's repeat, with no larger reconstruction, and may keep part of the boundary. This sort missed its lab check, of clean boundaries in metals. The median of three of our higher-energy boundaries stood for a polycrystal. The energies were measured hot, and ours are at 0 K. Works of separation are unchecked."}], "members": [{"member": "Fe", "note": "r²SCAN gives bulk iron a moment of 2.65 μB, where our other three methods give 2.0 to 2.2, so it's the outlier in magnetism, though it's the main method here.", "r²SCAN": 3.77, "PBEsol": 4.32, "RPBE": 3.09}, {"member": "Mo", "r²SCAN": 4.52, "PBEsol": 4.82, "RPBE": 3.89}, {"member": "Nb", "r²SCAN": 3.77, "PBEsol": 3.98, "RPBE": 3.21}, {"member": "V"}, {"member": "W", "r²SCAN": 5.22, "PBEsol": 5.41, "RPBE": 4.53}]}, {"quantity": "the excess volume, in Å³/Å²", "methods_and_checks": [{"for": ["Fe"], "about": "DFT at 0 K in the DFT code, on the lowest form that a search with potentials found, but for any that was set aside. The parted faces keep the boundary's repeat, with no larger reconstruction, and may keep part of the boundary. This sort missed its lab check, of clean boundaries in metals. The median of three of our higher-energy boundaries stood for a polycrystal. The energies were measured hot, and ours are at 0 K. Works of separation are unchecked."}, {"for": ["Mo", "Nb", "W"], "about": "DFT at 0 K in the DFT code, on the lowest form that a search with potentials found, but for any that was set aside. r²SCAN relaxed it, and PBEsol and RPBE are single points, scaled to their own bulk volumes. The parted faces keep the boundary's repeat, with no larger reconstruction, and may keep part of the boundary. This sort missed its lab check, of clean boundaries in metals. The median of three of our higher-energy boundaries stood for a polycrystal. The energies were measured hot, and ours are at 0 K. Works of separation are unchecked."}, {"for": ["V"], "about": "DFT at 0 K in the DFT code, on the lowest form that a search with potentials found, but for any that was set aside. The parted faces keep the boundary's repeat, with no larger reconstruction, and may keep part of the boundary. This sort missed its lab check, of clean boundaries in metals. The median of three of our higher-energy boundaries stood for a polycrystal. The energies were measured hot, and ours are at 0 K. Works of separation are unchecked."}], "members": [{"member": "Fe", "note": "r²SCAN gives bulk iron a moment of 2.65 μB, where our other three methods give 2.0 to 2.2, so it's the outlier in magnetism, though it's the main method here.", "r²SCAN": 0.38}, {"member": "Mo", "r²SCAN": 0.27}, {"member": "Nb", "r²SCAN": 0.19}, {"member": "V"}, {"member": "W", "r²SCAN": 0.34}]}]}